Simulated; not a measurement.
{"formula": "FeAsTe", "space_group": "P2_1/c", "property": "electronic permittivity and Born charges", "method": {"name": "HSE06 perturbation theory, with the ions held, on the structure from r²SCAN", "program": "dft", "known_error": "In our tests of HSE06 on 19 crystals without moments, the electronic permittivity was typically 2% from the measured one, and at worst 35% too low."}, "notes": ["The structure's stability wasn't tested in HSE06.", "The values leave out spin–orbit coupling."], "caution": "Some of these results are doubtful; see the notes after them.", "values": {"electronic_permittivity": null, "refractive_index": null, "principal_refractive_indices": null, "birefringence": null, "reflectance_below_the_gap": null, "electronic_polarisability_Å3_per_formula_unit": null, "electronic_permittivity_tensor": null, "born_charges_e": null}, "structure": {"cell": {"a": 6.201, "b": 6.102, "c": 6.226, "beta": 114.13}, "sites": [["Fe", "4e", 0.2146, 0.0094, 0.2078], ["As", "4e", 0.1431, 0.1478, 0.8376], ["Te", "4e", 0.3464, 0.6284, 0.1342]], "relaxed_in": "r²SCAN", "starting_structure": "a calculated one from the Materials Project"}, "ground_state": {"method": "r²SCAN", "program": "dft", "energy_above_hull_meV_per_atom": 0, "magnetic_order": "none"}, "notes_on_the_results": {"notes": ["The numbers that follow are only as calculated, and are too unsure to count as results. The response to a field didn't converge with the k-points of our usual mesh, and no finer one was run.", "Electronic permittivity ε∞, with the ions held: 15.97 along b, and from 15.03 to 19.26 in the plane of a and c, with a mean of 16.75. Well below the gap and above the vibrations, the mean gives a refractive index of 4.093, and the birefringence is 0.513.", "Born charges in e, as means over directions: Fe −4.65 (principal values −5.29, −4.78 and −3.88), As +3.13 (principal values +2.57, +3.17 and +3.65), Te +1.53 (principal values +1.09, +1.58 and +1.91).", "Where the gap without exact exchange is narrow or closed, as it is here, HSE06's electronic permittivity can be far off.", "The remaining notes are on the crystal's structure and ground state.", "Without spin–orbit coupling, a narrow gap in r²SCAN of a compound of Sb, Te, Hg or Tl can be too wide as well as too narrow."]}, "run_times": {"this_property": ["HSE06 single point (12 atoms, 40 k-points): 87 s on 16 vCPUs (AMD EPYC).", "HSE06 DFPT permittivity and Born charges with their ground state (12 atoms, 40 k-points): 28 min on 16 vCPUs (AMD EPYC).", "Together these used 7.8 vCPU-hours."]}}